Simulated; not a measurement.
{"formula": "Bi4Se3S3", "space_group": "Pmc2_1", "property": "point defect", "of": {"defect": "S vacancy", "site": ["S", "2b", 0.5, 0.4456, 0.2738]}, "method": {"name": "HSE06 supercell at one k-point, with the atoms held where r²SCAN+rVV10 left them after a search in PBEsol, and corrected for its size", "program": "VASP 6.6.1, with our DFT code for the band gap and the permittivities, and pydefect 0.10.1 for the correction", "known_error": "Seven anion vacancies' levels were 0.5 eV from measured ones on average."}, "notes": ["Charges from +2 to 0 were calculated, in a supercell of 60 atoms whose images lie 11.3 Å apart. There, at one mean-value k-point, away from Γ, VASP relaxed nine defect structures with PBEsol, and then, with r²SCAN+rVV10, the best at each charge that the defect held. A relaxation stops, often at its first step in the second functional, once it is predicted to gain under 4 meV more in the first or 8 meV in the second, and that gain is counted. One that runs out of steps may have up to 50 meV left. The size correction (after Kumagai and Oba) uses a static permittivity of 20 to 107 by axis. Of three sites it is on the one that is lowest at a charge of +2, by 0.25 and 0.25 eV in PBEsol. Its other charges were started only there, and on another site its levels may differ.", "The remaining notes are on the crystal's structure and ground state.", "Without spin–orbit coupling, the gap in r²SCAN+rVV10 of a compound of Pb, Bi or Po can be far wider than the real one, as it is in PbTe and Bi₂Te₃.", "With spin–orbit coupling a gap in r²SCAN+rVV10 is usually too narrow, so it needn't be nearer the real one than the gap without."], "caution": "Some of these results are doubtful; see the notes after them.", "structure": {"cell": {"a": 4.062, "b": 11.312, "c": 11.572}, "sites": [["Bi", "2a", 0, 0.0877, 0], ["Bi", "2a", 0, 0.2911, 0.3265], ["Bi", "2b", 0.5, 0.2114, 0.6505], ["Bi", "2b", 0.5, 0.4215, 0.9702], ["Se", "2a", 0, 0.0469, 0.7099], ["Se", "2a", 0, 0.3846, 0.5433], ["Se", "2b", 0.5, 0.1177, 0.4337], ["S", "2a", 0, 0.3075, 0.8651], ["S", "2b", 0.5, 0.1991, 0.1063], ["S", "2b", 0.5, 0.4456, 0.2738]], "relaxed_in": "r²SCAN+rVV10", "starting_structure": "a calculated one from the Materials Project"}, "values": {"host_band_gap_eV": 1.68, "stable_charges": [2, 0], "further_charges_may_be_stable": true, "transition_levels": [{"charges": "+2/0", "above_valence_band_eV": 1.39, "below_conduction_band_eV": 0.29}]}, "ground_state": {"method": "r²SCAN+rVV10", "program": "our DFT code", "energy_above_hull_meV_per_atom": 11, "magnetic_order": "none"}, "notes_on_the_results": {"notes": ["VASP then ran HSE06 on two of the defect's structures and on the perfect cell, with the atoms held. Those are the states that were stable in r²SCAN or might become so, and the hybrid hasn't tested any other charge. The valence-band top is the perfect cell's highest level, moved by r²SCAN's step from its k-point to the true top, and the gap of 1.7 eV is HSE06's by our DFT code. These values leave out spin–orbit coupling, which narrows the ground state's gap by 0.51 eV.", "As the Fermi level rises through the gap, the defect's charge seems to go from +2 to 0. (+2/0) lies 1.39 eV above the valence-band top and 0.29 eV below the conduction-band bottom. It takes more than one electron at once (negative U), and there the charge +1 lies 0.28 eV higher by a hydrogen-like estimate. No negative state was found to be stable in the gap.", "Counting from the valence-band top, the study from r²SCAN+rVV10's energies, in the same gap, has (+2/0) at 1.33 eV.", "At a charge of +2, its 3 nearest Bi (at first 2.74 Å away) move about 0.4 Å outwards. At a charge of 0, its 3 nearest Bi (at first 2.74 Å away) move by up to 0.4 Å outwards and 0.5 Å inwards.", "No run was made at a negative charge, since the search stops where PBEsol shows no level of the defect's own for more electrons, so such a state isn't ruled out.", "The study in r²SCAN has these doubts, which the hybrid hasn't tested. With the Fermi level at the valence-band top, Se on S's site and a distant vacancy of Se together cost 0.6 eV less, so there this vacancy may turn into such a pair. A separate search, for the crystal's doping limits, found this defect lower, with a formation energy at the valence-band top of 2.57 eV at a charge of −1 and 3.66 eV at −2, though perhaps on another site. So a stable charge or a level may be missing or wrong here."]}, "run_times": {"this_property": ["Our DFT code, r²SCAN single point, 2 runs (20 atoms): 25 s (20 k-points) and 49 s (84 k-points) on 4 vCPUs (AMD EPYC).", "Our DFT code, r²SCAN single point with band energies, 2 runs (20 atoms, 20 k-points): 19 s (bands at 18 k-points) and 28 s (bands at 59 k-points) on 16 vCPUs (AMD EPYC).", "Our DFT code, r²SCAN single point with band energies, 2 runs (20 atoms): 31 s (20 k-points, bands at 7 k-points) and 41 s (63 k-points, bands at 4 k-points) on 4 vCPUs (AMD EPYC).", "Our DFT code, HSE06 single point with band energies (20 atoms, 32 k-points, bands at 3 k-points): 3.5 min on 32 vCPUs (AMD EPYC).", "Our DFT code, r²SCAN DFPT Γ-point phonons, permittivity and Born charges with their ground state (20 atoms, 40 k-points, further k-points of its own for the field's response): 5.7 min on 16 vCPUs (AMD EPYC).", "pydefect, finite-size charge corrections, 8 runs: 3 to 4 s each on 4 vCPUs, summing to 27 s.", "Its runs, timed or not, include those on the perfect crystal, and the semilocal search for the defect's structures."]}}